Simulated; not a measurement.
{"property": "capture of carriers at a defect's level", "host": "Hf₀.₅Zr₀.₅O₂ in hafnia's polar orthorhombic form, with Hf and Zr in alternate (001) planes", "formula": "HfZrO4", "space_group": "Pc", "defect": "Al on a site of Hf next to a vacancy of O", "symbol": "Al_Hf–v_O", "level": "(-2/-3)", "lies_on": "site 2 of O's 4 kinds (2 Hf and 1 Zr at a mean 2.11 Å in the crystal)", "series": ["Capture at the levels of Al_Hf–v_O in Hf₀.₅Zr₀.₅O₂ in hafnia's polar orthorhombic form, with Hf and Zr in alternate (001) planes", "Capture at the (-2/-3) level of Al_Hf in Hf₀.₅Zr₀.₅O₂ in hafnia's polar orthorhombic form, with Hf and Zr in alternate (001) planes, alone and with a neighbouring defect", "Capture at the (-2/-3) level of v_O in Hf₀.₅Zr₀.₅O₂ in hafnia's polar orthorhombic form, with Hf and Zr in alternate (001) planes, alone and with a neighbouring defect"], "method": "Every value is calculated by DFT, and not measured, in our plane-wave PAW DFT code. Each is under its method's name: the screened hybrid HSE06; DD-r²SCAN, which is r²SCAN with a share of 1/ε∞ = 0.205 of unscreened exact exchange; the middle-range hybrid HISS; or plain r²SCAN, whose gap is too narrow. The cell has 144 sites, on r²SCAN's lattice, with one mean-value k-point and smooth cutoffs centred on 510 eV (HSE06 and HISS) and 540 eV (DD-r²SCAN and r²SCAN). Each charge's start came from a search of many sites, shapes and spins in r²SCAN and HSE06, on an earlier build. HSE06 relaxed those starts. To find two states that a downhill path joins, one charge's structure is then given the other charge and relaxed. Each method relaxed both states at those spins, and followed each along the line through the minima, with closed shells kept unpolarised. Lower electronic states were searched for at both minima's structures, and not at the other points. The points take a looser SCF tolerance than the default, which moved a test's energy by under 0.2 meV. Where the carrier leaves its orbital on the defect, the difference of the two curves is extended as a straight line. Levels have Kumagai and Oba's correction (Phys. Rev. B 89, 195205), and count from that method's own band edges. The ions beyond the cell are added, as a second vibration that a point charge displaces, to the relaxation energies, Huang–Rhys factors, light, barriers and cross-sections. Cross-sections follow Alkauskas, Yan and Van de Walle (Phys. Rev. B 90, 075202), on each method's anharmonic curves. All take HSE06's electron–phonon coupling with the bands within 26 meV of the edge, uncorrected for the cell's charge, and a point charge's Sommerfeld factor at HSE06's harmonic mean mass. That analysis is by our own code. There is no spin–orbit coupling, dispersion term, vibrational entropy or narrowing of the gap by vibrations.", "lab_check": {"result": "This kind missed most of the marks that were set before it was compared with measurements. Only its levels passed. The figures are HSE06's, mostly for Si, Ge and GaN, and no gate oxide or silicon nitride was checked.", "levels": "Passed in HSE06 and DD-r²SCAN, and missed in the other two. 55 of 57 were found, and missed by 0.13 eV on average (10% of the gap), and by up to 0.67. DD-r²SCAN's missed by 0.13, HISS's by 0.18 and r²SCAN's by 0.28. Differences within a host missed by 0.14 eV, which is 90% of their mean size, though those over 0.2 eV had the right sign in 93% of pairs. The only three in oxides (Ga₂O₃ and ZnO) were all about 0.4 eV too shallow (34 to 71% of their depth). HSE06's gaps of GaN and AlN are 8% too narrow, and the other hybrids' 5 to 16% too wide. Oxides' gaps may be further off.", "relaxation_energies": "Missed. 20 were too large by 0.17 eV on average (53% of the measured mean), as an offset and not a factor, and the other hybrids' were larger still. In GaN about 0.07 eV of that comes from how the measured ones are defined. Changes within a host were good to 28%, and those over 0.1 eV had the right sign in 96% of pairs. Ten phonon energies were 37% too low, largely as they leave out the ions beyond the cell.", "light": "Missed. All 16 energies were too low, by 0.45 eV on average (17%; DD-r²SCAN's missed by 12% and HISS's by 11%) and by up to 1.3 in ZnO, though changes over 0.2 eV within a host all had the right sign. Ten widths in GaN were within 11% on average, but their order was unreliable.", "cross_sections": "Missed badly. 30 of 44 got a value. The 16 that release under three times their relaxation energy were off by a median factor of 10, and by up to 10⁵. The other 14 were off by a median factor of about 6,000, and by up to 10¹⁰ or more, nearly all too low, as were all 7 at attractive centres.", "barriers": "Missed. The cross-sections' own had a value for only 11, which missed by 0.02 eV on average, or as much as their size. Of the 16 classical barriers on the curves, 8 were under 0.1 eV, and the rest were 0.12 to 2.3 eV. So a high barrier or a small cross-section here doesn't show that the real capture is slow."}, "known_error": "A random sample, of 69 levels of 25 defects, was repeated in HSE06 in a cell about twice as large, at one k-point. In gaps over 2 eV the levels moved by 0.3% of the gap on average, the relaxation energies by 1.5% of their mean and the barriers by 5% of theirs. In narrower gaps those were 1.3%, 7% and 27%, the last mostly in a few cases. Cross-sections typically moved under twofold, but at worst by over 10⁵ (in Ge). By the later, fuller set of those repeats, about one in nine distances between the minima, and one in seven Huang–Rhys factors, moved by 10% or more. Searching 26 crossings in all coordinates changed their barriers by about 20% of their mean, and lowered 5 by over 0.1 eV. In a small cell, VASP's HSE06 repeated 172 sums of the two relaxation energies to 0.3% of their mean in the wider gaps, and to 0.5% in the narrower. In one more it ended in another electronic state, and was 55% higher. A barrier that rests on an extended curve is rough. Searching 61 defects again, with three times the random moves, found a lower state at 7 of their 183 stable charges (4%).", "definitions": "Q is the mass-weighted distance along the straight line from the higher charge's minimum (x = 0) to the lower's (x = 1). A charge's relaxation energy is its energy at the other's structure above its own minimum. Its phonon energy is from the cell's curvature along Q about that minimum, and its Huang–Rhys factor counts the phonons in its relaxation. A barrier on the curves is the least classical energy at which the two states meet, with the carrier at its band's edge. Tunnelling or a crossing off the line can make a real activation energy far lower, and a repulsive centre's field adds to it. Marcus's is (released − λ)²/4λ, for the mean relaxation energy λ, where the two are within twofold. A capture is inverted if it releases more than the final charge's relaxation energy. Light's energies are vertical ones, between the level and that band's edge. They're given where they lie in the gap and both charges keep the carrier on the defect, and don't show that it glows. A width is at half height, for a Gaussian. It takes one vibration along the line for all those in the cell, and so is narrower than they would give wherever soft and stiff ones both take part. A cross-section is for direct capture by many phonons alone, into one final structure, and is the coefficient over √(3kT/m), with the density-of-states mass. It leaves out capture through excited or hydrogen-like states, other vibrations, Auger capture and light, so a real one can be far larger. The carrier is taken to be in its band, though many oxides trap holes by themselves. A host's atom between the sites, with an empty site beside it, has sometimes just swung aside by about 1 Å, with its bonds whole. A small v is a vacancy.", "notes_with_values_in_HSE06_unless_they_name_another_method": ["In this host HSE06 traps a hole with no defect, about 0.35 eV from its band's edge. So a defect binds one only by as much as its level is deeper than that.", "Some of these results are doubtful; see the notes after them."], "band_gap_eV": {"HSE06": 5.62, "DD-r²SCAN": 6.33, "HISS": 6.49, "r²SCAN": 4.47}, "level_above_valence_band_eV": {"HSE06": 5.2, "DD-r²SCAN": 5.69, "HISS": 6.01, "r²SCAN": 4.39}, "distance_between_the_minima_u½Å": {"HSE06": 2.39, "DD-r²SCAN": 2.41, "HISS": 2.52, "r²SCAN": 2.32}, "longest_move_of_an_atom_Å": {"HSE06": 0.15, "DD-r²SCAN": 0.16, "HISS": 0.16, "r²SCAN": 0.14}, "part_of_each_relaxation_energy_from_ions_beyond_the_cell_eV": 0.29, "states": [{"charge": -2, "net_spin_μB": 1, "structure_in_HSE06": "One Al lies on a 7-fold site of Hf, with 5 O at 1.86 to 2.20 Å. A 3-fold site of O is empty, 2.21 Å from the Al. Of the host's other atoms, these have drawn together: Zr–O from 3.23 to 2.61 Å.", "relaxation_energy_eV": {"HSE06": 0.81, "DD-r²SCAN": 0.83, "HISS": 0.88, "r²SCAN": 0.72}, "phonon_energy_meV": {"HSE06": 27, "DD-r²SCAN": 27, "HISS": 27, "r²SCAN": 25}, "Huang_Rhys_factor": {"HSE06": 23.0, "DD-r²SCAN": 23.0, "HISS": 25.0, "r²SCAN": 21.0}}, {"charge": -3, "net_spin_μB": 0, "structure_in_HSE06": "One Al lies 0.30 Å from a 7-fold site of Hf, with 5 O at 1.88 to 2.11 Å. A 3-fold site of O is empty, 2.13 Å from the Al. Of the host's other atoms, these have drawn together: Zr–O from 3.23 to 2.53 Å and Zr–Hf from 3.72 to 3.05 Å. Of the host's other atoms, these have drawn apart: Zr–O from 2.26 to 2.96 Å.", "relaxation_energy_eV": {"HSE06": 0.75, "DD-r²SCAN": 0.78, "HISS": 0.83, "r²SCAN": 0.63}, "phonon_energy_meV": {"HSE06": 28, "DD-r²SCAN": 28, "HISS": 29, "r²SCAN": 26}, "Huang_Rhys_factor": {"HSE06": 20.0, "DD-r²SCAN": 21.0, "HISS": 23.0, "r²SCAN": 17.0}}], "electron_capture": {"reaction": "Al_Hf–v_O(-2) + e⁻ → Al_Hf–v_O(-3)", "centre": "repulsive", "energy_released_eV": {"HSE06": 0.42, "DD-r²SCAN": 0.64, "HISS": 0.49, "r²SCAN": 0.08}, "barrier_on_the_curves_eV": {"HSE06": 0.04, "DD-r²SCAN": 0.01, "HISS": 0.04}, "Marcus's_barrier_eV": {"HSE06": 0.04, "DD-r²SCAN": 0.01, "HISS": 0.04, "r²SCAN": 0.13}, "absorbed_light_that_frees_the_carrier_eV": {"HSE06": 1.22, "DD-r²SCAN": 1.47, "HISS": 1.37, "r²SCAN": 0.79}, "direct_multiphonon_cross_section_at_300_K_cm²": {"HSE06": 2.2e-19, "DD-r²SCAN": 8.2e-19, "HISS": 2.5e-19, "r²SCAN": 4.6e-21}, "its_range_among_the_hybrids_in_decades": 0.6, "in_HSE06": {"coupling_eV_per_u½Å": 0.012, "coupling_taken_at": "Al_Hf–v_O(-3)", "Sommerfeld_factor_at_300_K": 0.0004, "coefficient_at_300_K_cm³_per_s": 1.9e-12, "cross_section_cm²": {"150 K": 1.7e-20, "450 K": 7.2e-19}, "its_activation_energy_near_300_K_eV": 0.08}}, "hole_capture": {"reaction": "Al_Hf–v_O(-3) + h⁺ → Al_Hf–v_O(-2)", "centre": "attractive", "energy_released_eV": {"HSE06": 5.2, "DD-r²SCAN": 5.69, "HISS": 6.01, "r²SCAN": 4.39}, "barrier_rests_on_an_extended_curve_in": "HSE06, DD-r²SCAN, HISS and r²SCAN", "barrier_on_the_curves_eV": {"HSE06": "over 2.5", "DD-r²SCAN": "over 2.5", "HISS": "over 2.5", "r²SCAN": "over 2.5"}, "Marcus's_barrier_eV": {"HSE06": "over 2.5", "DD-r²SCAN": "over 2.5", "HISS": "over 2.5", "r²SCAN": "over 2.5"}, "emitted_light_eV": {"HSE06": 4.4, "DD-r²SCAN": 4.86, "HISS": 5.13, "r²SCAN": 3.67}, "its_width_at_0_K_eV": {"HSE06": 0.46, "DD-r²SCAN": 0.47, "HISS": 0.47, "r²SCAN": 0.45}, "doubts_on_the_cross_section": "In HSE06 the capture releases over three times its relaxation energy, where one vibration gives far too little, and other routes usually take over. The coupling along the line is very weak, as it is where symmetry forbids it, so other vibrations, or a band just past the edge, may carry the capture. An attractive centre often captures much faster through its hydrogen-like states.", "direct_multiphonon_cross_section_at_300_K_cm²": {"HSE06": "under 1e-24", "DD-r²SCAN": "under 1e-24", "HISS": "under 1e-24", "r²SCAN": "under 1e-24"}, "in_HSE06": {"coupling_eV_per_u½Å": 0.0019, "coupling_taken_at": "Al_Hf–v_O(-2)", "Sommerfeld_factor_at_300_K": 27.0}}, "agreement_between_methods": {"the_level_lies": {"in the gap's upper half": "HSE06, DD-r²SCAN, HISS and r²SCAN"}, "the_lower_barrier_on_the_curves_is": {"the electron's": "HSE06, DD-r²SCAN, HISS and r²SCAN"}, "the_electron's_capture_is": {"not inverted": "HSE06, DD-r²SCAN, HISS and r²SCAN"}, "the_hole's_capture_is": {"inverted": "HSE06, DD-r²SCAN, HISS and r²SCAN"}, "range_of_λ_among_the_hybrids_as_percent_of_its_mean": 9}, "atoms_in_HSE06": {"orbital_that_takes_the_carrier": "By Löwdin's projections at x = 0.5 and one k-point, which can make like atoms differ, it has 28% on Zr1 (mostly d), 22% on Hf1 (mostly d), 10% on Zr2 (mostly d) and 9% on Zr3 (mostly d), and 3% on the half of the atoms that is furthest from the defect.", "bonds_and_near_distances_that_change_most_Å_from_-2_to_-3": ["Zr1–O10 2.493 → 2.674", "Hf1–Al1 3.632 → 3.473", "Zr1–Hf1 3.200 → 3.046", "Zr1–O11 2.823 → 2.958", "Zr1–Al1 3.325 → 3.195", "O5–Al1 2.200 → 2.107", "Zr1–O6 2.608 → 2.526", "Hf1–O9 2.151 → 2.232", "O8–Hf2 3.085 → 3.008"], "shortest_distances_between_a_vacancy's_neighbours_Å": ["Zr–Hf 3.20 → 3.05 (3.72 in the perfect crystal)", "Zr–Al 3.32 → 3.19 (3.43 in the perfect crystal)", "Hf–Al 3.63 → 3.47 (3.77 in the perfect crystal)"], "columns": "atom | place at x = 0, in Å from the defect's middle | move to x = 1, in Å | moments at x = 0 and 1, in μB | Bader charges likewise", "nearest_atoms": ["Al1 | -0.87 -0.48 0.47 | 0.12 0.00 0.04 | 0.04 0.00 | 2.55 2.48", "Zr1 | 1.38 -0.22 -1.96 | -0.01 0.06 0.10 | 0.31 0.00 | 1.83 1.68", "O1 | -0.34 0.48 1.97 | -0.06 -0.03 0.13 | 0.02 0.00 | -1.51 -1.50", "O2 | -2.17 -1.47 1.39 | 0.01 0.00 -0.01 | 0.00 0.00 | -1.49 -1.48", "O3 | -1.70 0.97 -0.38 | 0.05 0.01 0.04 | 0.00 0.00 | -1.51 -1.51", "O4 | -0.03 -1.55 -0.87 | 0.03 -0.06 -0.03 | 0.02 0.00 | -1.55 -1.53", "Hf1 | 1.65 2.12 0.20 | -0.05 -0.06 0.01 | 0.17 0.00 | 2.20 1.95", "O5 | 0.39 -1.92 1.56 | -0.04 -0.03 -0.02 | 0.01 0.00 | -1.42 -1.45", "O6 | 3.28 0.99 -0.65 | -0.01 0.00 0.00 | 0.02 0.00 | -1.42 -1.42", "O7 | -2.65 -1.69 -1.16 | 0.00 -0.01 -0.02 | 0.00 0.00 | -1.34 -1.33", "Zr2 | -1.07 2.02 -2.11 | 0.03 0.00 0.02 | 0.10 0.00 | 2.57 2.51", "O8 | 2.38 1.13 -3.18 | 0.03 -0.05 -0.03 | 0.02 0.00 | -1.38 -1.38", "Zr3 | 1.43 -0.53 2.75 | 0.00 0.02 -0.05 | 0.06 0.00 | 2.70 2.62", "O9 | 2.78 3.48 -1.02 | 0.01 0.01 0.00 | 0.01 0.00 | -1.40 -1.40", "O10 | 0.39 -1.92 -3.50 | -0.04 -0.05 -0.05 | 0.00 0.00 | -1.40 -1.40", "O11 | 3.16 -1.65 -3.62 | 0.02 -0.03 -0.02 | 0.00 0.00 | -1.36 -1.36", "Hf2 | 4.39 -0.53 -4.83 | 0.00 0.01 0.01 | 0.00 0.00 | 2.77 2.77"]}, "curves_in_HSE06": {"columns": "x | Q in u½Å | the cell's energy in eV above its own minimum, of Al_Hf–v_O(-2) | of Al_Hf–v_O(-3). Brackets mark a point that the curve leaves out, as one charge's electrons are changing their state there or before it, and a dash one that wasn't obtained.", "points": ["-3.26 | -7.81 | (4.166) | –", "-1.77 | -4.22 | (1.090) | –", "-1.12 | -2.68 | 0.585 | (1.449)", "-0.53 | -1.26 | 0.134 | (0.978)", "0.00 | 0.00 | 0.000 | 0.467", "0.25 | 0.60 | 0.031 | 0.272", "0.50 | 1.20 | 0.127 | 0.125", "0.75 | 1.79 | 0.290 | 0.032", "1.00 | 2.39 | 0.521 | 0.000", "1.52 | 3.65 | 1.241 | 0.154", "2.02 | 4.84 | 2.236 | 0.617", "2.52 | 6.02 | 3.530 | 1.415", "3.02 | 7.23 | (5.186) | 2.614"]}, "host_crystal": {"primitive_cell_Å": ["0.0000 5.0511 0.0000", "-0.0077 0.0000 5.0781", "5.2654 0.0000 -0.0080"], "supercell_matrix": [[-2, 1, -1], [1, -2, -1], [-1, -2, 1]], "nearest_image_Å": 12.5, "means_over_directions_in_r²SCAN": {"optical_permittivity": 4.88, "static_permittivity": 23.6, "mean_longitudinal_optical_phonon_meV": 83}, "masses_of_one_band_and_valley_in_HSE06": {"electron": {"density_of_states": 1.8, "harmonic_mean": 1.8}, "hole": {"density_of_states": 2.5, "harmonic_mean": 1.7}}}, "notes_on_the_results": {"notes_with_values_in_HSE06_unless_they_name_another_method": ["Al_Hf–v_O(-2) is never the lowest charge (a negative U), by at least 0.29 eV: -1 and -3 are equal at 5.49 eV from the valence band's edge, though their lowest states and its own aren't all on one kind of site.", "In the search for starts this pair at -2 and -3 lay above its separated parts at every Fermi level, so there it isn't bound, and would last only while they can't move."]}, "run_times": ["HSE06 relaxation and search for lower electronic states in our DFT code, 3 runs (143 atoms): 33 to 41 s each on one H100.", "HSE06 in our DFT code: both charges' relaxations, the points of both curves, and the searches for lower electronic states (143 atoms): 230 s on one H100.", "HSE06 relaxation of the perfect supercell, and band edges in the primitive cell, in our DFT code (144 atoms): 24 s on one H200.", "HSE06 electron–phonon couplings with the band edges in our DFT code (143 atoms): 140 s on one H100.", "DD-r²SCAN in our DFT code: both charges' relaxations, the points of both curves, and the searches for lower electronic states (143 atoms): 376 s on one H100.", "DD-r²SCAN relaxation of the perfect supercell, and band edges in the primitive cell, in our DFT code (144 atoms): 24 s on one H200.", "HISS in our DFT code: both charges' relaxations, the points of both curves, and the searches for lower electronic states (143 atoms): 318 s on one H100.", "HISS relaxation of the perfect supercell, and band edges in the primitive cell, in our DFT code (144 atoms): 34 s on one H200.", "r²SCAN in our DFT code: both charges' relaxations, the points of both curves, and the searches for lower electronic states (143 atoms): 1,294 s on 32 vCPUs (Intel Xeon 6975P-C).", "r²SCAN relaxation of the perfect supercell, and band edges in the primitive cell, in our DFT code (144 atoms): 17 s on 32 vCPUs (AMD EPYC)."]}